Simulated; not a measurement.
{"formula": "Sc2Mo2C3", "space_group": "C2/m", "property": "relaxed structure and formation energy", "method": {"name": "r²SCAN", "program": "dft", "known_error": "On alloys and other crystals with few anions or none in our tests, it missed measured formation enthalpies by 0.05 eV per atom and volumes by 1.5% on average. Its competing phases and elements may have used any of our builds. Put on one zero, their energies agreed within 0.13 meV per atom in nine of ten, but about one magnetic run in fifty ended in another state."}, "notes": ["A learned potential took the relaxation's first steps, and DFT finished it. No distortion of lower symmetry was looked for, except any that an order of spins or orbitals brings, so the crystal may be unstable against one.", "The hull is built from a list of measured and predicted phases of these elements, in the same method. Most of those were relaxed by a learned potential and then loosely by DFT, which in a few left the potential's cell as it was.", "In our tests the cohesive energies of 22 transition metals missed by 0.4 eV per atom on average, and a compound carries its elements' errors in proportion.", "The states at the Fermi level are averaged over about 0.1 eV.", "A label such as C1 counts that element's sites, in the structure's order.", "The formation energy is relative to hcp Sc (ferromagnetic in r²SCAN, unlike the real metal; the moments lower that metal by about 40 meV per Sc atom), bcc Mo and graphite."], "structure": {"cell": {"a": 10.955, "b": 3.199, "c": 5.471, "beta": 108.14}, "sites": [["Sc", "4i", 0.3839, 0, 0.1551], ["Mo", "4i", 0.1501, 0, 0.3331], ["C", "2a", 0, 0, 0], ["C", "4i", 0.2463, 0, 0.7427]], "relaxed_in": "r²SCAN", "before_relaxation": {"source": "a calculated one, made by putting other elements into a structure from the Materials Project or the Crystallography Open Database and relaxing it with the learned potential PET-OMat", "space_group": "C2/m", "cell": {"a": 10.927, "b": 3.21, "c": 5.477, "beta": 107.53}, "sites": [["Sc", "4i", 0.3833, 0, 0.1517], ["Mo", "4i", 0.1488, 0, 0.3368], ["C", "2a", 0, 0, 0], ["C", "4i", 0.2479, 0, 0.7423]]}}, "values": {"formation_energy_eV_per_atom": -0.527, "energy_above_hull_meV_per_atom": 0, "cohesive_energy_eV_per_atom": 6.55, "band_gap_eV": 0.0, "states_at_fermi_level_per_eV_per_atom": 0.32, "unenhanced_sommerfeld_coefficient_mJ_per_K2_per_mol_of_atoms": 0.76, "density_g_per_cm3": 5.79, "volume_Å3_per_atom": 13.01, "magnetic_order": "none", "dimensions_of_bonding": 3, "is_polar": false, "nearest_neighbours_Å": {"Mo–C": 2.04, "Sc–C": 2.29}, "neighbours": {"Sc": "5 C (1 at 2.29, 2 at 2.32 and 2 at 2.36 Å), 7 Mo at 3.01 to 3.34 Å and 5 Sc (2 at 3.20, 2 at 3.31 and 1 at 3.47 Å)", "Mo": "4 C (1 at 2.04, 2 at 2.08 and 1 at 2.16 Å), 4 Mo (2 at 2.86 and 2 at 3.20 Å) and 7 Sc at 3.01 to 3.34 Å", "C1": "2 Mo at 2.04 Å (180° apart) and 4 Sc at 2.36 Å", "C2": "3 Mo (2 at 2.08 and 1 at 2.16 Å) and 3 Sc (1 at 2.29 and 2 at 2.32 Å)"}, "lowest_mixture_of_other_formulas": [{"formula": "Sc5Mo2C7", "space_group": "Cmmm", "share_of_atoms": 0.667, "formation_energy_eV_per_atom": -0.564, "structure_is_by_analogy": true}, {"formula": "ScMoC2", "space_group": "P6_3/mmc", "share_of_atoms": 0.191, "formation_energy_eV_per_atom": -0.455, "structure_is_by_analogy": true}, {"formula": "Mo", "share_of_atoms": 0.143}], "energy_above_that_mixture_meV_per_atom": -65}, "notes_on_the_results": {"notes": ["Through its 5 C, Sc shares edges with 5 Sc and 3 Mo, and corners with 2 Sc (Sc–C–Sc 180°) and 7 Mo. Through its 4 C, Mo shares edges with 3 Sc and 2 Mo, and corners with 7 Sc and 3 Mo (Mo–C–Mo 101 to 180°).", "Another structure of this formula, one built by analogy with a form of Lu₂Mo₂C₃, in space group C2/m too but with its atoms arranged differently, lies 48 meV per atom above the crystal.", "The relaxed crystal is itself among the listed phases, one from OQMD.", "No lower state came from starting with parallel spins."]}, "run_times": {"relaxation_and_ground_state": ["The learned potential PET-MAD, first guess at the structure, which DFT may not use (7 atoms): 14 s on 4 vCPUs (AMD EPYC).", "r²SCAN single point, 5 runs (7 atoms): from 5 s (392 k-points, light settings) to 25 s (972 k-points) on 4 vCPUs (Intel Xeon), summing to 77 s.", "r²SCAN relaxation (7 atoms, 432 k-points, 7 steps): 19 s on 4 vCPUs (Intel Xeon Platinum 8488C).", "r²SCAN single point with band energies (7 atoms, 525 k-points, bands at 614 k-points): 37 s on 4 vCPUs (Intel Xeon Platinum 8488C).", "Together these used 9.8 vCPU-minutes."]}}